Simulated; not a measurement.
{"formula": "SiC", "space_group": "R3m", "property": "elastic stiffness", "method": {"name": "r²SCAN, from the stresses under strains of about 1% with the atoms relaxed, at 0 K", "program": "our DFT code", "known_error": "In our tests of r²SCAN on semiconductors and insulators without moments, the bulk modulus was typically 6% from the measured one (167 crystals), and the shear modulus 4%, mostly too high (57)."}, "notes": ["The constants are the independent ones, in Voigt's notation, with x along a and y in the plane of a and b.", "The first three moduli are a polycrystal's, as Hill's means of Reuss's and Voigt's bounds, and they give the sound speeds and the Debye temperature. The hydrostatic bulk modulus is a single crystal's, in the limit of zero pressure. The minimum conductivity is Cahill's estimate of what vibrations alone would carry in the same solid fully disordered, at high temperature, and isn't the crystal's.", "An elastically stable crystal can still have unstable vibrations.", "The remaining notes are on the crystal's structure and ground state.", "The gap in r²SCAN is typically 20 to 30% too narrow, by our tests."], "caution": "The crystal's structure or ground state is in some doubt; see the notes after the results.", "values": {"bulk_modulus_GPa": 228, "shear_modulus_GPa": 202, "young_modulus_GPa": 468, "poisson_ratio": 0.16, "elastically_stable": true, "elastic_constants_GPa": {"C11": 525, "C12": 109, "C13": 51.2, "C33": 575, "C44": 173, "C14": 6.1}, "density_g_per_cm3": 3.22, "hydrostatic_bulk_modulus_GPa": 228, "bulk_modulus_bounds_GPa": [228, 228], "shear_modulus_bounds_GPa": [200, 205], "universal_anisotropy_index": 0.13, "bulk_over_shear_modulus": 1.12, "young_moduli_along_x_y_z_GPa": [499, 499, 566], "linear_compressibilities_along_x_y_z_per_TPa": [1.46, 1.46, 1.48], "longitudinal_sound_speed_km_per_s": 12.4, "transverse_sound_speed_km_per_s": 7.93, "mean_sound_speed_km_per_s": 8.71, "debye_temperature_K": 1191, "minimum_lattice_thermal_conductivity_W_per_m_K": 3.3}, "measured": ["Measured on SiC (3C, F-43m): Debye temperature 1200 K.", "Measured on SiC (3C, F-43m): Debye temperature 1200 K (300 K).", "Measured on SiC (phase not stated): Poisson's ratio 0.19 (ceramic, sintered).", "Measured on SiC (phase not stated): Poisson's ratio 0.17 (ceramic grade SiC-1).", "Measured on SiC (phase not stated): Poisson's ratio 0.14 (ceramic).", "Measured on SiC (phase not stated): Young's modulus 480 GPa (whisker).", "Measured on SiC (α, P63mc): Young's modulus 410 GPa (ceramic, sintered).", "Measured on SiC (α, P63mc): Young's modulus 466 GPa (ceramic, sintered, Hexoloy).", "Measured on SiC (zinc blende (3C, beta), F-43m): bulk modulus 225 GPa (quoted earlier experiment).", "Measured on SiC (phase not stated): bulk modulus 224 GPa.", "Measured on SiC (cubic, F-43m): bulk modulus 210 GPa (293 K, polycrystal average from single-crystal data).", "Measured: density 3.21 g/cm³ (27R).", "Measured on SiC (phase not stated): longitudinal speed of sound 12200 m/s (ceramic, ultrasonic pulse-echo).", "Measured on SiC (phase not stated): longitudinal speed of sound 12 km/s (ceramic, 298 K, hot-pressed).", "Measured on SiC (α, P63mc): longitudinal speed of sound 12.06 km/s (ceramic, 1% voids, 3.177 g/cm3).", "Measured on SiC (phase not stated): shear modulus 170 GPa (polycrystal, 298 K).", "Measured on SiC (phase not stated): shear modulus 168.3 GPa (298 K, sample density 3.128 g/cm3).", "Measured on SiC (phase not stated): shear modulus 169 GPa (296 K, listed among synthetic fibers).", "Measured on SiC (phase not stated): transverse speed of sound 7.6 km/s (macroscopically isotropic).", "Measured on SiC (phase not stated): transverse speed of sound 7485 m/s (ceramic).", "Measured on SiC (phase not stated): transverse speed of sound 7.27 km/s (approximate)."], "structure": {"cell": {"a": 3.078, "c": 68.004}, "sites": [["Si", "3a", 0, 0, 0], ["Si", "3a", 0, 0, 0.0741], ["Si", "3a", 0, 0, 0.1482], ["Si", "3a", 0, 0, 0.2223], ["Si", "3a", 0, 0, 0.2963], ["Si", "3a", 0, 0, 0.4445], ["Si", "3a", 0, 0, 0.5926], ["Si", "3a", 0, 0, 0.7037], ["Si", "3a", 0, 0, 0.8519], ["C", "3a", 0, 0, 0.0278], ["C", "3a", 0, 0, 0.1019], ["C", "3a", 0, 0, 0.1759], ["C", "3a", 0, 0, 0.25], ["C", "3a", 0, 0, 0.3241], ["C", "3a", 0, 0, 0.4723], ["C", "3a", 0, 0, 0.6205], ["C", "3a", 0, 0, 0.7316], ["C", "3a", 0, 0, 0.8797]], "relaxed_in": "r²SCAN", "starting_structure": "a measured one from the Crystallography Open Database"}, "ground_state": {"method": "r²SCAN", "program": "our DFT code", "energy_above_hull_meV_per_atom": 0, "magnetic_order": "none"}, "notes_on_the_results": {"notes": ["The remaining notes are on the crystal's structure and ground state.", "Another structure of this formula is level with the crystal within the error of its estimate. The estimate rests on a stored DFT result in VASP's r²SCAN, shifted by a fit to the scale of our DFT code's r²SCAN. Only the shift depends on a structure that a learned potential relaxed."]}, "run_times": {"this_property": ["Our DFT code, r²SCAN relaxation in a fixed cell for the elastic constants, 4 runs (18 atoms, 100 k-points): from 11 s to 13 s (both of those: 4 steps) on 16 vCPUs (AMD EPYC), summing to 48 s."]}}